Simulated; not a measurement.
{"formula": "CsAgCl2", "space_group": "P4/nmm", "property": "shifts of the vibrations at Γ with pressure", "method": {"name": "harmonic modes at Γ, from force constants by displacements in r²SCAN+rVV10, in cells with 2% less and more volume, with the shape and atoms relaxed", "program": "The DFT code, with our own scripts for the modes and their slopes", "known_error": "In our tests on 14 insulators without moments, half of 62 measured slopes, all under 10 cm⁻¹ per GPa, were met within 0.4, and nine in ten within 1.1."}, "notes": ["A Grüneisen parameter is −d ln ν/d ln V, and a slope is that times the frequency over the bulk modulus, both at zero pressure and 0 K.", "Under 50 cm⁻¹ neither a Grüneisen parameter nor a slope counts as a value, since a small error in the forces can change them much.", "In our tests, two codes' Grüneisen parameters differed by up to 0.15 for lines above 170 cm⁻¹, and mostly by up to 0.4 for those from 90 to 150, and none under 90 was compared. For a line near 90 cm⁻¹ that pressure softens fast, they were −5.9 and −4.4.", "Polar modes are taken at their transverse frequencies.", "The remaining notes are on the crystal's structure and ground state.", "r²SCAN+rVV10 puts Cu's and Ag's filled d levels too high, so such a compound's gap is typically 1 to 2 eV too narrow, and can close."], "values": {"highest_mode_slope_cm-1_per_GPa": 14.4, "highest_mode_gruneisen_parameter": 1.4, "least_gruneisen_parameter_of_modes_from_50_cm-1": 0.8, "modes": [{"frequency_cm-1": 31, "symmetry": "Eg", "allowed_in": "Raman", "gruneisen_parameter": null, "slope_cm-1_per_GPa": null, "kinetic_energy_and_motion": "Cs 79%, Cl 19%"}, {"frequency_cm-1": 37, "symmetry": "Eu", "allowed_in": "infrared", "gruneisen_parameter": null, "slope_cm-1_per_GPa": null, "kinetic_energy_and_motion": "Ag 47%, Cs 32%, Cl 21%"}, {"frequency_cm-1": 54, "symmetry": "Eg", "allowed_in": "Raman", "gruneisen_parameter": 0.8, "slope_cm-1_per_GPa": 1.9, "kinetic_energy_and_motion": "Ag 92%"}, {"frequency_cm-1": 60, "symmetry": "A1g", "allowed_in": "Raman", "gruneisen_parameter": 1.9, "slope_cm-1_per_GPa": 5.1, "kinetic_energy_and_motion": "Cs 64%, Ag 31%"}, {"frequency_cm-1": 73, "symmetry": "A2u", "allowed_in": "infrared", "gruneisen_parameter": 3.2, "slope_cm-1_per_GPa": 10.2, "kinetic_energy_and_motion": "Cs 57%, Ag 30%"}, {"frequency_cm-1": 76, "symmetry": "B1g", "allowed_in": "Raman", "gruneisen_parameter": 2.5, "slope_cm-1_per_GPa": 8.5, "kinetic_energy_and_motion": "Cl 100%"}, {"frequency_cm-1": 81, "symmetry": "Eu", "allowed_in": "infrared", "gruneisen_parameter": 1.9, "slope_cm-1_per_GPa": 6.7, "kinetic_energy_and_motion": "Cl 75%, Cs 25%"}, {"frequency_cm-1": 82, "symmetry": "A1g", "allowed_in": "Raman", "gruneisen_parameter": 2.4, "slope_cm-1_per_GPa": 8.7, "kinetic_energy_and_motion": "Ag 54%, Cs 36%"}, {"frequency_cm-1": 85, "symmetry": "Eg", "allowed_in": "Raman", "gruneisen_parameter": 2.0, "slope_cm-1_per_GPa": 7.6, "kinetic_energy_and_motion": "Cl 78%, Cs 20%"}, {"frequency_cm-1": 135, "symmetry": "A2u", "allowed_in": "infrared", "gruneisen_parameter": 1.8, "slope_cm-1_per_GPa": 10.8, "kinetic_energy_and_motion": "Cl 75%, Ag 25%; stretches Ag–Cl"}, {"frequency_cm-1": 147, "symmetry": "Eu", "allowed_in": "infrared", "gruneisen_parameter": 1.7, "slope_cm-1_per_GPa": 11.3, "kinetic_energy_and_motion": "Cl 81%, Ag 19%; stretches Ag–Cl"}, {"frequency_cm-1": 216, "symmetry": "Eg", "allowed_in": "Raman", "gruneisen_parameter": 1.51, "slope_cm-1_per_GPa": 14.5, "kinetic_energy_and_motion": "Cl 94%; stretches Ag–Cl"}, {"frequency_cm-1": 223, "symmetry": "A2u", "allowed_in": "infrared", "gruneisen_parameter": 1.56, "slope_cm-1_per_GPa": 15.4, "kinetic_energy_and_motion": "Cl 90%; stretches Ag–Cl"}, {"frequency_cm-1": 231, "symmetry": "A1g", "allowed_in": "Raman", "gruneisen_parameter": 1.4, "slope_cm-1_per_GPa": 14.4, "kinetic_energy_and_motion": "Cl 86%; stretches Ag–Cl"}], "bulk_modulus_GPa": 23, "percent_change_of_axes_for_1_percent_of_volume": {"a": 0.35, "c": 0.31}}, "structure": {"origin_choice": 2, "cell": {"a": 5.001, "c": 9.742}, "sites": [["Cs", "2c", 0.25, 0.25, 0.2917], ["Ag", "2c", 0.25, 0.25, 0.8976], ["Cl", "2a", 0.75, 0.25, 0], ["Cl", "2c", 0.25, 0.25, 0.6408]], "relaxed_in": "r²SCAN+rVV10", "starting_structure": "a calculated one from the Materials Project"}, "ground_state": {"method": "r²SCAN+rVV10", "program": "dft", "energy_above_hull_meV_per_atom": 0, "magnetic_order": "none"}, "notes_on_the_results": {"notes": ["A separate calculation of its harmonic spectrum, by frozen waves, found no imaginary mode at its own wavevectors."]}, "run_times": {"this_property": ["r²SCAN+rVV10 relaxation in a fixed cell, 5 runs (8 atoms, 192 k-points): from 8 s (3 steps) to 12 s (4 steps) on 16 vCPUs (Intel Xeon), summing to 47 s.", "r²SCAN+rVV10 finite-difference Γ-point phonons with their ground state, 3 runs (8 atoms, 75 k-points): 22 to 93 s each on 16 vCPUs (Intel Xeon), summing to 2.5 min.", "Together these used 53 vCPU-minutes."]}}